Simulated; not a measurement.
{"formula": "Cs2PbAt2Cl2", "space_group": "I4/mmm", "property": "refractive index and optical absorption", "method": {"name": "r²SCAN+rVV10 by independent particles, moved to HSE06's gap, without excitons, local fields, phonons or spin–orbit coupling", "program": "dft", "known_error": "In our tests on 54 crystals with direct gaps over 1.2 eV, it missed the refractive index measured below the gap by 3% on average, while Abbe numbers were about a quarter too high, and absorption near the edge was often only half the measured."}, "notes": ["If p, d or f levels of Pb and At form a band edge, spin–orbit coupling mixes them, which can shrink the spread between polarisations.", "The onsets share the error of HSE06's gap. In our tests on ten halides of Tl or Pb, HSE06 without spin–orbit coupling missed the measured gap by 0.3 eV on average, either way.", "In our tests on five halides of Tl or Pb, HSE06's gap with the coupling was 0.4 to 1.0 eV narrower than the measured one.", "Coordinates of k are in the reciprocal axes of the conventional cell.", "The remaining notes are on the crystal's structure and ground state.", "Nearly all the compounds of At from which the hull is built are copies of like elements' compounds, so a missing competing phase is likelier than usual.", "Spin–orbit coupling, left out unless a result names it, is strong in At. In our r²SCAN tests it raised four astatides' formation energies by 0.2 eV per At atom, lowered KAtF₄'s by as much, and narrowed the astatides' gaps by up to 0.9 eV.", "Without spin–orbit coupling, the gap in r²SCAN+rVV10 of a halide of Tl or Pb is typically about 10% too narrow.", "With spin–orbit coupling a gap in r²SCAN+rVV10 is usually too narrow, so it needn't be nearer the real one than the gap without."], "caution": "Some of these results are doubtful; see the notes after them.", "values": {"refractive_index_at_long_wavelengths": 2.0, "electronic_permittivity": 4.02, "refractive_index_at_589_nm": 2.11, "refractive_index_at_589_nm_by_polarisation": {"across c": 2.02, "along c": 2.29}, "birefringence_at_long_wavelengths": 0.199, "birefringence_at_589_nm": 0.264, "abbe_number": 11, "onset_of_direct_absorption_at_1_per_μm_eV": 2.99, "onset_above_band_gap_eV": 0.02, "onset_of_direct_absorption_at_10_per_μm_eV": 3.87, "direct_absorption_at_589_nm_per_μm": 0, "efficiency_of_an_ideal_solar_cell_0.5_μm_thick_by_direct_absorption_percent": 4.6}, "structure": {"cell": {"a": 5.665, "c": 19.136}, "sites": [["Cs", "4e", 0, 0, 0.3747], ["Pb", "2a", 0, 0, 0], ["At", "4e", 0, 0, 0.171], ["Cl", "4c", 0, 0.5, 0]], "relaxed_in": "r²SCAN+rVV10", "starting_structure": "a guess, made by putting other elements into another crystal's structure, with its cell estimated from like compounds, by learned potentials and a fit to DFT's volumes"}, "ground_state": {"method": "r²SCAN+rVV10", "program": "dft", "energy_above_hull_meV_per_atom": 0, "magnetic_order": "none"}, "notes_on_the_results": {"notes": ["Every transition is moved up by 0.35 eV, which makes the least direct gap 2.97 eV, as in HSE06. That is also its band gap.", "The transition across r²SCAN+rVV10's least direct gap, at the zone-boundary point k = (0.5, 0.5, 0), is allowed: its Kane energy 2|p|²/m is 1.55 eV, as a mean over polarisations (2.3 across c and 0.00 along c). Another strong transition lies only 0.13 eV higher, and isn't counted.", "Some polarisation reaches 1 per μm at 2.98 eV, and at 3.50 eV all of them do, a spread of 0.52 eV. By axis, it is first reached at 2.98 eV across c and 3.50 eV along c.", "Up to 10 eV, the mean ε₂, smoothed by 0.1 eV, has peaks of 8.5 at 4.4 eV and 4.9 at 6.7 eV.", "Sunlight (AM1.5G) offers 2.0 mA/cm² above the band gap of 2.97 eV, of which a film 500 nm thick on a mirror, with no reflection at its front, absorbs 1.9. With only the radiative loss of a perfect absorber with that gap, a film's efficiency would be 4.6%.", "Spin–orbit coupling, which is left out, narrows the least direct gap by 1.12 eV, and may move the onsets by as much. The absorption at 589 nm could then be much stronger. The Abbe number would be lower, with the edge so near to blue light. A solar cell's efficiency could be far from this one."]}, "run_times": {"this_property": ["HSE06 single point with band energies (7 atoms, 32 k-points, bands at 2 k-points): 26 s on 16 vCPUs (Intel Xeon).", "r²SCAN+rVV10 single point with independent-particle optics, 2 runs (7 atoms, 75 k-points): 42 s (1 k-point for the optics, 20 empty bands) and 2.7 min (51 empty bands, k·p interpolation between the k-points) on 4 vCPUs (Intel Xeon).", "Together these used 21 vCPU-minutes."]}}